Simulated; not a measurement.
{"material": "amorphous In₆₂Ga₃₈ oxide", "family": "amorphous oxide semiconductors", "design": {"base": "In", "second": "Ga", "second_percent": 38, "third": null, "third_percent": 0, "fourth": null, "fourth_percent": 0}, "nominal_atomic_percent": {"Ga": 15.2, "In": 24.8, "O": 60.0}, "method": "One cell of this glass, which learned potentials quenched from the melt and DFT then relaxed. One cell's values scatter about the glass's. Springs kept the hot anions from pairing. So fast a quench leaves more disorder than a real glass has, and the composition may really crystallise or unmix. VASP then calculated the cells in r²SCAN+rVV10 at one k-point, without spin. A cell counts as relaxed if no force is over 0.15 eV/Å. A learned potential proposes how the ions follow a strain or a field, and directions in which it slides are pinned. That can leave one cell's modulus a fifth too high. The moduli are Voigt's averages, an upper bound. Neighbours are counted within 1.32 times the cation's usual distance to its three nearest anions, and their means are over the cations. The mean bond length averages each kind of bond's median. The formation energy is from the elements' crystals and molecules, whose runs had their own cutoff and k-meshes, with no correction. The electrons' responses are plain r²SCAN's. ε∞ is from our DFT code, by perturbation theory on a 3×3×3 mesh, with the cells as VASP had relaxed them. The ions' part of κ is VASP's, with Born charges from a finite field at one k-point. The spectrum is VASP's, of independent electrons on a 3×3×3 mesh, with the empty bands raised by HSE06's shift. Tauc's line is fitted where α is 30,000 to 200,000 per cm, and no gap is given where it ends well below the cells' lowest transitions. The index is at 633 nm, from our DFT code's ε∞, with that spectrum's dispersion.", "check_against_measurements": {"summary": "Against measurements on dense films and bulk glasses of oxides and oxynitrides, this method's mean error, and its root-mean-square error in a change, were: density 1% low and 5% (45 cases); Young's modulus 18% low and 21% (29 cases); index 1% high and 3% (34 cases); dielectric constant κ 3% low and 37% (76 cases); Tauc gap 13% low and 23% (31 cases, and 1 with no value). Over amorphous materials of all sorts, they were 1% high and 2% for 50 bond lengths, and 1% high and 13% for 53 coordination numbers. No formation energy or thermal conductivity was compared. Those cases had ε∞ from VASP's finite field at one k-point, so the index and κ with our DFT code's ε∞ haven't been compared with measurements.", "properties": {"density": {"bar": "met", "least_change_taken_as_resolved": "12%"}, "Young's modulus": {"bar": "missed, with an error in a change of 21% (23% among films), against a bar of 11% and 64% for predicting no change", "least_change_taken_as_resolved": "26%"}, "refractive index": {"bar": "missed, with an error in a change of 4.1% among films, against a bar of 3.5% and 19% for predicting no change", "least_change_taken_as_resolved": "7%"}, "dielectric constant κ": {"bar": "missed, with an error in a change of 37% (45% among films), against a bar of 15% and 90% for predicting no change", "least_change_taken_as_resolved": "57%"}, "mean bond length": {"bar": "missed, with an error in a change of 2.7% among films, against a bar of 2% and 22% for predicting no change", "least_change_taken_as_resolved": "4%"}, "mean coordination number": {"bar": "missed, with an error in a change of 13% (15% among films), against a bar of 10% and 69% for predicting no change", "least_change_taken_as_resolved": "17%"}}}, "atoms_in_the_cell": {"Ga": 15, "In": 25, "O": 60}, "density_g_per_cm3": 6.336, "youngs_modulus_gpa": 107.421, "mean_coordination": 5.3, "mean_bond_length_angstrom": 2.089, "formation_energy_ev_per_atom": -1.851, "static_dielectric_constant": 15.249, "refractive_index": 2.11, "bulk_modulus_gpa": 111.428, "shear_modulus_gpa": 40.103, "electronic_dielectric_constant": 4.219, "hse06_gap_between_levels_at_gamma_ev": 2.434, "failures": [], "structure_from_the_learned_potential": {"cubic_cell_side_angstrom": 10.882, "positions_angstrom": {"Ga": [[10.391, 0.003, 9.153], [3.502, 9.493, 8.542], [1.168, 5.045, 8.195], [3.113, 10.425, 2.628], [10.276, 2.858, 4.399], [10.252, 5.291, 2.547], [0.58, 0.014, 4.722], [0.892, 8.447, 10.582], [8.994, 9.755, 6.253], [4.129, 7.238, 3.415], [8.326, 8.711, 1.236], [7.508, 0.352, 8.459], [3.822, 3.457, 10.492], [2.858, 9.579, 5.655], [7.242, 5.483, 2.463]], "In": [[9.308, 3.041, 7.962], [10.691, 0.376, 1.592], [2.095, 2.829, 2.817], [6.635, 5.147, 10.063], [8.614, 7.471, 4.197], [7.871, 0.522, 3.598], [3.807, 6.602, 8.344], [7.565, 3.498, 4.918], [2.48, 5.925, 0.837], [8.1, 2.931, 0.817], [9.848, 6.175, 10.422], [5.539, 5.636, 5.759], [4.647, 8.32, 0.232], [6.828, 8.151, 8.889], [2.125, 4.925, 5.348], [0.482, 3.122, 10.593], [5.98, 8.932, 5.837], [5.255, 2.857, 2.476], [2.701, 0.729, 10.687], [1.229, 8.035, 3.297], [4.233, 1.518, 5.183], [0.385, 8.025, 7.13], [2.126, 1.854, 7.609], [5.913, 0.288, 0.231], [5.936, 2.764, 7.969]], "O": [[2.838, 8.455, 7.158], [2.529, 6.404, 3.821], [8.984, 10.2, 2.211], [1.391, 3.639, 6.954], [3.721, 5.474, 6.628], [0.51, 1.591, 3.699], [2.85, 8.28, 9.839], [6.415, 4.297, 1.161], [6.717, 9.19, 0.389], [5.59, 7.283, 4.489], [8.87, 5.007, 1.271], [6.215, 1.815, 4.373], [3.287, 3.419, 4.382], [10.438, 9.911, 7.58], [9.654, 0.176, 5.104], [5.778, 7.344, 7.202], [1.489, 1.709, 1.169], [3.327, 4.067, 1.342], [2.594, 0.143, 8.727], [2.096, 0.5, 5.761], [1.045, 9.041, 5.199], [8.501, 5.315, 3.902], [2.481, 5.413, 9.533], [5.18, 9.48, 9.253], [0.523, 5.027, 0.897], [4.45, 1.898, 0.467], [4.153, 2.235, 7.07], [9.872, 2.023, 0.606], [3.434, 9.01, 3.787], [1.677, 7.787, 1.246], [9.85, 8.093, 0.435], [2.345, 2.681, 9.68], [7.547, 7.365, 2.347], [6.847, 1.43, 1.722], [3.707, 1.191, 3.131], [8.017, 6.593, 9.519], [8.682, 10.795, 9.766], [6.73, 4.258, 6.67], [9.495, 3.432, 5.923], [10.882, 1.74, 8.691], [3.9, 10.194, 0.968], [5.308, 6.781, 9.836], [0.645, 10.334, 10.604], [0.995, 6.138, 6.724], [7.594, 9.504, 4.668], [5.005, 4.113, 9.289], [10.515, 4.497, 9.133], [1.241, 10.187, 2.82], [7.877, 3.477, 9.592], [5.983, 4.57, 3.712], [6.057, 1.095, 9.255], [4.538, 10.351, 5.934], [7.454, 9.665, 7.42], [9.347, 7.942, 6.058], [0.328, 7.343, 9.186], [8.73, 2.507, 3.39], [0.483, 4.217, 3.636], [7.776, 1.725, 7.274], [10.375, 7.027, 3.161], [4.322, 6.864, 1.649]]}}, "structure_relaxed_by_dft": {"cubic_cell_side_angstrom": 10.852, "positions_angstrom": {"Ga": [[10.355, 10.843, 9.142], [3.516, 9.461, 8.492], [1.163, 5.045, 8.183], [3.119, 10.404, 2.627], [10.247, 2.858, 4.389], [10.193, 5.283, 2.561], [0.578, 0.017, 4.701], [0.932, 8.415, 10.536], [8.969, 9.733, 6.231], [4.128, 7.215, 3.417], [8.314, 8.696, 1.226], [7.496, 0.346, 8.434], [3.796, 3.47, 10.436], [2.854, 9.557, 5.643], [7.186, 5.475, 2.446]], "In": [[9.285, 3.041, 7.938], [10.668, 0.376, 1.595], [2.084, 2.84, 2.807], [6.631, 5.123, 10.023], [8.56, 7.454, 4.19], [7.843, 0.53, 3.589], [3.828, 6.548, 8.346], [7.535, 3.495, 4.898], [2.478, 5.903, 0.869], [8.08, 2.916, 0.843], [9.827, 6.158, 10.389], [5.512, 5.62, 5.753], [4.642, 8.295, 0.248], [6.83, 8.132, 8.87], [2.098, 4.908, 5.333], [0.474, 3.114, 10.573], [5.961, 8.917, 5.833], [5.202, 2.866, 2.452], [2.691, 0.721, 10.644], [1.213, 8.015, 3.293], [4.23, 1.531, 5.178], [0.39, 8.001, 7.099], [2.102, 1.842, 7.584], [5.894, 0.293, 0.227], [5.927, 2.753, 7.944]], "O": [[2.842, 8.401, 7.123], [2.517, 6.386, 3.806], [8.968, 10.175, 2.218], [1.363, 3.623, 6.932], [3.691, 5.456, 6.612], [0.516, 1.598, 3.678], [2.858, 8.249, 9.814], [6.375, 4.277, 1.147], [6.686, 9.168, 0.414], [5.604, 7.267, 4.484], [8.834, 4.993, 1.249], [6.212, 1.811, 4.385], [3.296, 3.427, 4.367], [10.414, 9.877, 7.562], [9.619, 0.199, 5.087], [5.753, 7.316, 7.196], [1.49, 1.709, 1.166], [3.337, 4.049, 1.352], [2.574, 0.125, 8.684], [2.097, 0.512, 5.734], [1.033, 9.015, 5.19], [8.482, 5.298, 3.878], [2.492, 5.369, 9.542], [5.185, 9.458, 9.225], [0.528, 5.001, 0.919], [4.436, 1.9, 0.442], [4.132, 2.235, 7.068], [9.834, 1.989, 0.582], [3.45, 8.991, 3.794], [1.687, 7.768, 1.258], [9.835, 8.077, 0.412], [2.324, 2.664, 9.64], [7.509, 7.346, 2.326], [6.807, 1.423, 1.733], [3.707, 1.204, 3.124], [8.016, 6.561, 9.455], [8.639, 10.699, 9.758], [6.717, 4.256, 6.666], [9.453, 3.435, 5.906], [10.835, 1.727, 8.662], [3.89, 10.164, 0.963], [5.319, 6.764, 9.835], [0.663, 10.306, 10.582], [0.966, 6.113, 6.687], [7.563, 9.478, 4.638], [4.983, 4.133, 9.228], [10.479, 4.483, 9.115], [1.242, 10.157, 2.815], [7.857, 3.447, 9.57], [5.95, 4.567, 3.706], [6.04, 1.097, 9.221], [4.533, 10.343, 5.949], [7.426, 9.633, 7.388], [9.321, 7.91, 6.041], [0.355, 7.296, 9.145], [8.711, 2.515, 3.342], [0.492, 4.228, 3.647], [7.77, 1.71, 7.237], [10.32, 7.035, 3.142], [4.334, 6.827, 1.654]]}}, "run_times": ["r²SCAN response to a field in our DFT code, 4 runs (100 atoms): 26 to 28 s each on one H100."]}